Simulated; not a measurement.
{"formula": "Sc4NiC2Bi", "space_group": "P-6m2", "property": "Bader charges", "method": {"name": "r²SCAN, with Bader's analysis of the density", "program": "our DFT code", "known_error": "In our tests on over 100 crystals, our DFT code's and VASP's mean charges of an element differed by 0.01 e in the median, and by about 0.3 e at most, in perchlorates, where our DFT code's match a calculation with all the electrons."}, "notes": ["A Bader charge is not an oxidation state: in a salt it's usually smaller, and in an alloy it also counts how the atoms share the space.", "Our own script averages the atoms' charges, and gives any maximum of the density on a bond between two like atoms of a non-metal or metalloid to those atoms.", "Electrons between the atoms, as in an electride, count as an atom's unless the density has a maximum there.", "The values leave out spin–orbit coupling."], "structure": {"cell": {"a": 3.405, "c": 13.514}, "sites": [["Sc", "2g", 0, 0, 0.3125], ["Sc", "2h", "1/3", "2/3", 0.1343], ["Ni", "1a", 0, 0, 0], ["C", "2i", "2/3", "1/3", 0.2295], ["Bi", "1d", "1/3", "2/3", 0.5]], "relaxed_in": "r²SCAN", "starting_structure": "a calculated one from the Open Quantum Materials Database"}, "values": {"mean_charges_e": {"Sc": 1.64, "Ni": -1.2, "C": -2.23, "Bi": -0.9}, "mean_basin_volumes_Å3": {"Sc": 10.7, "Ni": 22.8, "C": 18.3, "Bi": 33.6}}, "ground_state": {"method": "r²SCAN", "program": "our DFT code", "energy_above_hull_meV_per_atom": 112, "magnetic_order": "none"}, "run_times": {"this_property": ["Our DFT code, r²SCAN single point with Bader charges (8 atoms, 900 k-points): 29 s on 4 vCPUs (AMD EPYC)."]}}